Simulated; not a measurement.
{"formula": "Zr3Fe", "space_group": "Immm", "property": "altermagnetism and spin splitting", "method": {"name": "r²SCAN", "program": "dft", "known_error": "Its classing of a given order agreed with a second analysis for all 137 antiferromagnets in our tests, so it is as sure as the calculated order and structure."}, "notes": ["The remaining notes are on the crystal's structure and ground state.", "r²SCAN puts the magnetic metals Cr, Fe and Co too low in energy beside many of their compounds, so one that has been made can seem unstable, most of all where that element is among its competing phases.", "r²SCAN can give a metal moments that are too large, or that the real one lacks, and can choose the wrong order."], "caution": "The crystal's structure or ground state is in some doubt; see the notes after the results.", "structure": {"cell": {"a": 3.334, "b": 4.864, "c": 9.847}, "sites": [["Zr", "2a", 0, 0, 0], ["Zr", "4j", 0.5, 0, 0.2905], ["Fe", "2c", 0.5, 0.5, 0]], "relaxed_in": "r²SCAN", "starting_structure": "a guess, made by putting other elements into a known structure and scaling its cell"}, "values": {"is_altermagnet": false, "largest_spin_moment_within_a_sphere_μB": 1.69}, "ground_state": {"method": "r²SCAN", "program": "dft", "energy_above_hull_meV_per_atom": 114, "magnetic_order": "antiferromagnetic"}, "notes_on_the_results": {"notes": ["In the calculated order, spins are parallel out to 4.86 Å, and opposed in all of the Fe–Fe pairs at 5.74 Å and in none at 5.90 Å. The real crystal's pattern can be another.", "It isn't an altermagnet, since a translation takes one spin's atoms to the other's, which makes the two spins' bands the same at every k-point. None of the orders that were searched is one.", "The remaining notes are on the crystal's structure and ground state.", "Another structure of this formula, a measured one (COD 1527778) in space group Cmcm, lies 34 meV per atom below the crystal."]}}